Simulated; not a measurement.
{"formula": "CsNa3TiO4", "space_group": "P-1", "property": "orbital make-up of the electronic states", "method": {"name": "r²SCAN, with Löwdin's projections of the states", "program": "our DFT code", "known_error": "In our tests on 61 crystals, our DFT code and VASP agreed within 0.05 eV on a centre and 1 point on a share nine times in ten, but another choice of orbitals often changes a share by 10 to 60% of itself, and typically moves a centre by 0.1 eV, or by 0.3 for an early metal's d and 0.7 for a metal's p."}, "notes": ["Our DFT code projects the states on free atoms' orbitals, made orthogonal by Löwdin's method, and our own script averages over energy, so counts and shares are approximate.", "A shell's centre is the mean energy of the middle 80% of its filled states, over all its element's atoms, and its marks are the means around their 10% and 90% points. Its count includes its share of the bonds, so a formally empty shell has one too.", "What a shell has below the lowest energy that is counted, as in the 2s bands of N, O and F, is left out, so its count can be short.", "Energies are from the valence-band top, and states are counted down to −12 eV, or −17 for Cs 5p. A shell may have gaps between its marks, so its centre is a mean and needn't be a level. Weight in a distant band can pull a mark far out, and the centre too.", "The shares of the highest filled and the lowest empty state are means over any states that are degenerate with them. Those within 0.3 eV can differ, since a flatter band nearby can outweigh that state.", "The empty d shell of Cs isn't projected on, so the other atoms' shares take in part of that weight.", "These states are calculated without spin–orbit coupling, which would split Cs 5p.", "The remaining notes are on the crystal's structure and ground state.", "In a wide-gap oxide of Ti, V, Nb, Ta, Mo or W, the gap in r²SCAN is typically 0 to 15% below the measured edge of absorption, by our tests."], "caution": "Some of these results are doubtful; see the notes after them.", "values": {"filled_shells": {"Cs 5p": {"electrons_per_atom": 5.9, "centre_eV": -7.08, "lower_mark_eV": -7.5, "upper_mark_eV": -6.2}, "Ti 3d": {"electrons_per_atom": 2.2, "centre_eV": -1.72, "lower_mark_eV": -2.1, "upper_mark_eV": -1.4}, "O 2p": {"electrons_per_atom": 5.1, "centre_eV": -1.06, "lower_mark_eV": -1.9, "upper_mark_eV": -0.2}}, "shares_within_0.3_eV_of_the_valence_band_top_percent": {"O 2p": 97, "the rest": 3}, "shares_within_0.3_eV_of_the_conduction_band_bottom_percent": {"Ti 3d": 7, "O 2p": 3, "the rest": 90}, "shares_of_the_highest_filled_state_percent": {"O 2p": 97, "the rest": 3}, "shares_of_the_lowest_empty_state_percent": {"Ti 3d": 4, "O 2p": 2, "the rest": 94}}, "structure": {"cell": {"a": 6.505, "b": 8.524, "c": 11.312, "alpha": 82.15, "beta": 75.88, "gamma": 79.44}, "sites": [["Cs", "2i", 0.0285, 0.3812, 0.3759], ["Cs", "2i", 0.0475, 0.1384, 0.1261], ["Na", "2i", 0.1845, 0.4441, 0.8971], ["Na", "2i", 0.2044, 0.1664, 0.646], ["Na", "2i", 0.1997, 0.9433, 0.3958], ["Na", "2i", 0.4294, 0.0425, 0.8749], ["Na", "2i", 0.4613, 0.5702, 0.3746], ["Na", "2i", 0.4953, 0.334, 0.1081], ["Ti", "2i", 0.1667, 0.7153, 0.145], ["Ti", "2i", 0.4204, 0.7881, 0.6371], ["O", "2i", 0.1133, 0.2007, 0.8543], ["O", "2i", 0.1816, 0.7145, 0.3045], ["O", "2i", 0.181, 0.9185, 0.6024], ["O", "2i", 0.2012, 0.518, 0.0875], ["O", "2i", 0.3315, 0.6225, 0.7476], ["O", "2i", 0.3516, 0.8377, 0.0404], ["O", "2i", 0.4133, 0.3109, 0.4955], ["O", "2i", 0.4284, 0.1141, 0.2854]], "relaxed_in": "r²SCAN", "starting_structure": "a calculated one from the Materials Project"}, "ground_state": {"method": "r²SCAN", "program": "our DFT code", "energy_above_hull_meV_per_atom": 0, "magnetic_order": "none"}, "notes_on_the_results": {"notes": ["The highest energy at which Cs 5p holds most of the states is −6.21 eV, and the next band begins 4.00 eV above that.", "The rest of the states lies in shells that aren't named, such as most elements' outer s, or in no orbital, as between the atoms. At the conduction-band bottom it is so large that the named shells are a poor description. Most metals' empty p shells aren't projected on, so their neighbours' counts and shares take in part of that weight."]}, "run_times": {"this_property": ["Our DFT code, r²SCAN single point with density of states (36 atoms, 36 k-points, 315-point k-mesh for the density of states): 2.2 min on 16 vCPUs (AMD EPYC)."]}}